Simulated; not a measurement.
{"formula": "PaAsS4", "space_group": "C2", "property": "electric field gradients and quadrupole couplings", "method": {"name": "r²SCAN+rVV10", "program": "dft", "known_error": "In our tests on 74 crystals, 83 quadrupole couplings of various elements lay typically 10% from the measured ones, and within 25% four times in five, though small ones can be far off."}, "notes": ["The gradients are for atoms at rest. Vzz is the tensor's principal value of largest size. A coupling is the size of eQVzz/h, for the isotope's tabulated quadrupole moment Q (Stone, IAEA, INDC(NDS)-0833, 2021). A site's number counts its element's sites in the structure's order. The gradients are calculated with harder PAW data than usual, which can change the gradients at elements other than Pa by about a tenth.", "Spin–orbit coupling is left out, which can move the gradients at and beside Pa. In our tests it moved some heavy elements' by next to nothing, and Bi's in Bi₂Se₃ by over half.", "The remaining notes are on the crystal's structure and ground state.", "Few compounds of Pa have been made, so a missing competing phase is likelier than usual.", "The gap in r²SCAN+rVV10 is typically 20 to 30% too narrow, by our tests.", "With spin–orbit coupling a gap in r²SCAN+rVV10 is usually too narrow, so it needn't be nearer the real one than the gap without."], "values": {"sites": {"Pa": {"Vzz_1e21_V_per_m2": 31.9, "asymmetry": 0.21, "Vzz_axis": "at 55° to its shortest bond (to S)"}, "As": {"Vzz_1e21_V_per_m2": 11.9, "asymmetry": 0.72, "isotope": "75As", "quadrupole_coupling_size_MHz": 89.6, "highest_NQR_line_MHz": 48.5}, "S1": {"Vzz_1e21_V_per_m2": 7.27, "asymmetry": 0.18, "isotope": "33S", "quadrupole_coupling_size_MHz": 12.2, "highest_NQR_line_MHz": 6.13}, "S2": {"Vzz_1e21_V_per_m2": 13.2, "asymmetry": 0.16, "isotope": "33S", "quadrupole_coupling_size_MHz": 22.2, "highest_NQR_line_MHz": 11.1}}}, "structure": {"cell": {"a": 13.15, "b": 4.02, "c": 6.603, "beta": 119.61}, "sites": [["Pa", "2a", 0, 0, 0], ["As", "2b", 0, 0.6072, 0.5], ["S", "4c", 0.1193, 0.5132, 0.9502], ["S", "4c", 0.1223, 0.9706, 0.4562]], "relaxed_in": "r²SCAN+rVV10", "starting_structure": "a calculated one from the Alexandria database"}, "ground_state": {"method": "r²SCAN+rVV10", "program": "dft", "energy_above_hull_meV_per_atom": 81, "magnetic_order": "none"}, "run_times": {"this_property": ["r²SCAN+rVV10 single point with electric field gradients (6 atoms, 240 k-points, 800 eV cutoff): 3.4 min on 4 vCPUs (Intel Xeon)."]}}